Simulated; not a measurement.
{"formula": "AgSe3I", "space_group": "Pmna", "property": "effective masses", "method": {"name": "r²SCAN+rVV10 without spin–orbit coupling or phonons, as the bare bands' conductivity masses, averaged over each edge's carriers at 300 K", "program": "The DFT code and BoltzTraP2 26.3.1", "known_error": "In our tests against HSE06 with spin–orbit coupling, r²SCAN's mean masses were 8% off for the electrons of 12 semiconductors and 13% off for the holes of nine, which were mostly too light."}, "notes": ["A carrier's mass is the harmonic mean over directions.", "The distance to the next band is the least at one k-point, among the states within 0.1 eV of the edge.", "Spin–orbit coupling on its heavy atoms can change the masses markedly.", "Spin–orbit coupling splits a degenerate valence top, and can make the holes' density-of-states mass lighter.", "Coordinates of k are in the reciprocal axes of the conventional cell.", "The remaining notes are on the crystal's structure and ground state.", "r²SCAN+rVV10 puts Cu's and Ag's filled d levels too high, so such a compound's gap is typically 0.6 to 1.1 eV too narrow, and can close."], "structure": {"cell": {"a": 14.941, "b": 4.618, "c": 8.26}, "sites": [["Ag", "4g", 0.25, 0.3061, 0.25], ["Se", "4h", 0, 0.3992, 0.2376], ["Se", "8i", 0.1194, 0.3698, 0.6263], ["I", "4e", 0.162, 0, 0]], "relaxed_in": "r²SCAN+rVV10", "starting_structure": "a calculated one from the Materials Project"}, "values": {"electron_mass_mₑ": 0.62, "electron_masses_by_direction_mₑ": {"along c": 0.31, "along b": 1.1, "along a": 1.5}, "electron_density_of_states_mass_mₑ": 2.9, "effective_density_of_conduction_states_at_300_K_per_cm3": 1.2e+20, "conduction_bottom_at": "near k = (0.5, 0.07, 0.45)", "distance_to_the_next_conduction_band_eV": 0.0, "hole_mass_mₑ": 1.6, "hole_masses_by_direction_mₑ": {"along c": 1.1, "along b": 1.2, "along a": 5.4}, "hole_density_of_states_mass_mₑ": 2.5, "effective_density_of_valence_states_at_300_K_per_cm3": 1e+20, "valence_top_at": "zone-boundary point k = (0.5, 0.5, 0)", "distance_to_the_next_valence_band_eV": 0.0}, "ground_state": {"method": "r²SCAN+rVV10", "program": "dft", "energy_above_hull_meV_per_atom": 0, "magnetic_order": "none"}, "notes_on_the_results": {"notes": ["The conduction band comes within 0.02 eV of its bottom at the zone-boundary point k = (0.5, 0.5, 0) too.", "Two bands meet at the valence top, to within 5 meV."]}, "run_times": {"this_property": ["r²SCAN+rVV10 single point with band energies, 6 runs (20 atoms, 16 k-points): from 8 s (bands at 30 k-points) to 70 s (bands at 249 k-points) on 16 vCPUs, summing to 4.1 min.", "r²SCAN+rVV10 single point with band energies (20 atoms, 16 k-points, bands at 1 k-point): 37 s on 4 vCPUs (Intel Xeon).", "BoltzTraP2, band interpolation and Boltzmann transport (20 atoms, 8 bands, 731 irreducible k-points): 22 s on 4 vCPUs (AMD EPYC).", "Together these used 70 vCPU-minutes."]}}